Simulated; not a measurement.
{"formula": "Tl5MnBr8", "space_group": "C2", "property": "Bader charges", "method": {"name": "r²SCAN+U+rVV10 (U = 1.7 eV on Mn), with Bader's analysis of the density", "program": "our DFT code", "known_error": "In our tests on over 100 crystals, our DFT code's and VASP's mean charges of an element differed by 0.01 e in the median, and by about 0.3 e at most, in perchlorates, where our DFT code's match a calculation with all the electrons."}, "notes": ["Sites are numbered by element in the order of the structure's list, and are given only where an element's atoms differ by 0.05 e or more.", "A Bader charge is not an oxidation state: in a salt it's usually smaller, and in an alloy it also counts how the atoms share the space.", "Our own script averages the atoms' charges, and gives any maximum of the density on a bond between two like atoms of a non-metal or metalloid to those atoms.", "The values leave out spin–orbit coupling.", "The remaining notes are on the crystal's structure and ground state.", "In our tests on five chlorides and bromides, the gap in r²SCAN with a U was up to 1.5 eV too narrow.", "r²SCAN+U+rVV10 can choose the wrong magnetic order, or give one to a crystal that really has none."], "caution": "The crystal's structure or ground state is in some doubt; see the notes after the results.", "values": {"mean_charges_e": {"Tl": 0.73, "Mn": 1.35, "Br": -0.62}, "charges_of_unlike_sites_e": {"Tl1": 1.14, "Tl2": 0.69, "Tl3": 0.69, "Tl4": 0.67, "Tl5": 0.68, "Tl6": 0.68, "Br1": -0.67, "Br2": -0.67, "Br3": -0.48, "Br4": -0.61, "Br5": -0.68, "Br6": -0.68, "Br7": -0.55, "Br8": -0.64}, "mean_basin_volumes_Å3": {"Tl": 30.3, "Mn": 14.1, "Br": 35.1}}, "structure": {"cell": {"a": 12.767, "b": 10.305, "c": 13.576, "beta": 91.14}, "sites": [["Tl", "2a", 0, 0, 0], ["Tl", "2b", 0, 0.4687, 0.5], ["Tl", "4c", 0.0693, 0.8001, 0.3132], ["Tl", "4c", 0.0795, 0.3276, 0.8199], ["Tl", "4c", 0.1692, 0.5372, 0.0403], ["Tl", "4c", 0.1791, 0.0642, 0.5574], ["Mn", "4c", 0.2312, 0.2236, 0.2695], ["Br", "4c", 0.0707, 0.1168, 0.3484], ["Br", "4c", 0.1079, 0.6398, 0.8229], ["Br", "4c", 0.1166, 0.002, 0.8371], ["Br", "4c", 0.1345, 0.2053, 0.0748], ["Br", "4c", 0.1408, 0.4538, 0.2847], ["Br", "4c", 0.1487, 0.7341, 0.5684], ["Br", "4c", 0.1527, 0.8429, 0.0911], ["Br", "4c", 0.1901, 0.3606, 0.6286]], "relaxed_in": "r²SCAN+U+rVV10 (U = 1.7 eV on Mn)", "starting_structure": "a calculated one from the Alexandria database"}, "ground_state": {"method": "r²SCAN+U+rVV10", "program": "our DFT code", "energy_above_hull_meV_per_atom": 49, "magnetic_order": "antiferromagnetic", "kind_of_order_is_decided_in_this_method": false}, "notes_on_the_results": {"notes": ["The remaining notes are on the crystal's structure and ground state.", "The crystal's relaxation began in space group I-4 with 14 atoms in the primitive cell, and didn't keep that symmetry.", "The magnetic order is undecided, since the lowest states are too close to rank with confidence."]}, "run_times": {"this_property": ["Our DFT code, r²SCAN+U+rVV10 single point with Bader charges (56 atoms, 64 k-points, spin-polarised): 12 min on 32 vCPUs (Intel Xeon)."]}}